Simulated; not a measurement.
{"formula": "NaBaAs2", "space_group": "Pnma", "property": "Bader charges", "method": {"name": "r²SCAN+rVV10, with Bader's analysis of the density", "program": "our DFT code", "known_error": "In our tests on over 100 crystals, our DFT code's and VASP's mean charges of an element differed by 0.01 e in the median, and by about 0.3 e at most, in perchlorates, where our DFT code's match a calculation with all the electrons."}, "notes": ["Sites are numbered by element in the order of the structure's list, and are given only where an element's atoms differ by 0.05 e or more.", "A Bader charge is not an oxidation state: in a salt it's usually smaller, and in an alloy it also counts how the atoms share the space.", "Our own script averages the atoms' charges, and gives any maximum of the density on a bond between two like atoms of a non-metal or metalloid to those atoms.", "Electrons between the atoms, as in an electride, count as an atom's unless the density has a maximum there."], "structure": {"cell": {"a": 8.555, "b": 4.628, "c": 11.264}, "sites": [["Na", "4c", 0.0049, 0.25, 0.1111], ["Ba", "4c", 0.1214, 0.25, 0.6298], ["As", "4c", 0.1791, 0.25, 0.3311], ["As", "4c", 0.2345, 0.25, 0.9147]], "relaxed_in": "r²SCAN+rVV10", "starting_structure": "a calculated one from the Alexandria database"}, "values": {"mean_charges_e": {"Na": 0.8, "Ba": 1.3, "As": -1.05}, "charges_of_unlike_sites_e": {"As1": -1.02, "As2": -1.07}, "mean_basin_volumes_Å3": {"Na": 10.2, "Ba": 29.6, "As": 35.8}}, "ground_state": {"method": "r²SCAN+rVV10", "program": "our DFT code", "energy_above_hull_meV_per_atom": 42, "magnetic_order": "none"}, "run_times": {"this_property": ["Our DFT code, r²SCAN+rVV10 single point with Bader charges (16 atoms, 216 k-points): 27 s on 16 vCPUs (Intel Xeon)."]}}